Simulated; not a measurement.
{"material": "amorphous SiO₂/largely crystalline HfO₂ with an oxide layer of 50% Pr and 50% Zr", "family": "dipole layers between amorphous silica and largely crystalline hafnia", "design": {"dopant": "Zr", "codopant": "Pr", "share": 50}, "added_cations_1e14_per_cm2": {"Pr": 3.63, "Zr": 3.63}, "method": "Learned potentials made this structure. NEP89 quenched the two films, and PET-MAD relaxed them, and then, with every mass set to 25 u, melted the middle of the stack at 5000 K, held it at 3200 K for 4.5 ps, cooled it to 1400 K in 9 ps and then to 100 K, and relaxed it. r²SCAN in our DFT code at 500 eV (PAW, Γ point, dipole correction) then relaxed it for up to 12 steps, towards 0.12 eV/Å. Atoms tagged 0 stayed where the potentials put them, and those tagged 2 moved as one body. The undoped stacks' and crystalline oxides' values were calculated beforehand in our DFT code, with the same PAW files. A threshold shift is the vacuum step of a blank, which is the same stack with a layer of HfO₂, less this stack's. The learned potential is poor for open 4f shells, so it melted La in place of Pr, and only the DFT relaxation tells the two apart. There Pr is trivalent, with its 4f electrons held in the core, so their levels are left out of the gap.", "check_against_measurements": "This method missed its check: for six elements, differences between mean shifts were 0.32 V off, where 0.25 was allowed and predicting no change gives 0.44. That supports a large change's direction, and not its size. The other quantities are unchecked. No measured shift was compared for Pr. No measured shift was compared for Zr.", "limits": "There is no silicon channel, gate metal or fixed charge, and the layer was put at the interface by hand. The potentials have no explicit long-range electrostatics. PET-MAD's energies favour large dipoles more than r²SCAN's do, so it probably exaggerates differences between layers. The slab's free faces can set its gap. The melt's height is fixed by an assumed volume for each oxide, which the added thickness mostly repeats.", "note": "This is one small glass. Its step scatters from glass to glass by 0.6 to 1.2 V, depending on the layer, so only the mean of many is a prediction. A state's shares are as our DFT code divides it among the atoms, and another division would give other shares.", "caution": "Some of these results are doubtful; see the notes after them.", "zero_of_the_shifts": "The blank only adds HfO₂ to HfO₂, which should shift nothing, yet its vacuum step lies 0.26 ± 0.05 V from that of the stack with no layer, for an unknown cause. So the zero of these shifts is unsure by about that much, and those from the blank were mostly more negative than the measured ones.", "threshold_shift_of_all_cells_V": {"mean": -0.477, "standard_error": 0.066, "cells": 127, "mean_from_the_stack_with_no_layer": -0.214}, "r2SCAN": {"vacuum_step_hafnia_less_silica_eV": -1.229, "slab_gap_eV": 3.842, "highest_filled_state_shares": {"O": 0.95, "Si": 0.0, "Hf": 0.05, "Zr": 0.0, "Pr": 0.0}, "lowest_empty_state_shares": {"O": 0.36, "Si": 0.0, "Hf": 0.23, "Zr": 0.23, "Pr": 0.17}, "threshold_shift_V": -1.157, "largest_force_left_eV_per_angstrom": 0.06, "dopants": {"Pr": {"effective_coordination_number": 5.54, "oxygen_bond_angstrom": 2.446, "share_of_its_oxygens_on_Si": 0.26, "share_of_its_oxygens_on_Hf": 0.7}, "Zr": {"effective_coordination_number": 5.09, "oxygen_bond_angstrom": 2.07, "share_of_its_oxygens_on_Si": 0.3, "share_of_its_oxygens_on_Hf": 0.65}}, "Si_O_Si_bridges": 42, "oxygens_on_one_Si": 12, "O_O_bonds": 0}, "structure_from_the_learned_potentials": {"cell_angstrom": [10.5, 10.5, 30.0], "elements": "O Si Si Si O O O Si O O O Si Si O Si O Si Si Si O Si O O Si O O O Si Si O O O O O Si O O Si O O Si O O O O Si O O Si O O O O Si O Si O O O Si Si O O Si O O O O O O O O Hf O O Hf O O O O Hf O O Hf Hf O Hf O O O Hf O Hf O O O O O Hf O Hf O O O Hf O O Hf O O Hf Hf O O Hf O O O O Hf Hf O O O O Hf O Hf O O Hf O O O Hf O O O Hf O Hf O O Hf O O O O Zr Pr Pr Zr O Zr O O O O O O Zr O O Pr Pr O", "tags": "1110001111100100011011100101100111000101100000110010101100000111001000012121221112122112221111122121211122121111212222112211112222121122222211211111111111111111111111", "positions_angstrom": [[3.225, 5.143, 13.326], [4.643, 4.374, 13.337], [6.51, 7.21, 9.42], [1.159, 3.825, 6.252], [6.919, 7.622, 6.267], [6.469, 1.469, 6.489], [10.31, 3.997, 10.124], [8.23, 2.982, 12.232], [8.717, 1.339, 18.51], [7.797, 9.862, 11.146], [3.917, 9.451, 11.577], [8.874, 3.632, 6.577], [10.361, 4.846, 8.752], [4.313, 2.99, 12.524], [3.841, 4.795, 6.055], [1.033, 4.197, 7.838], [7.846, 0.888, 7.166], [7.262, 0.669, 10.29], [4.16, 10.458, 10.349], [4.77, 3.497, 5.656], [7.082, 5.766, 11.809], [10.326, 1.275, 10.393], [0.824, 9.456, 15.964], [8.081, 8.376, 7.151], [1.217, 0.791, 8.488], [8.15, 4.598, 12.016], [1.856, 8.238, 7.669], [5.462, 9.12, 14.612], [0.589, 10.454, 9.748], [8.982, 2.022, 6.87], [10.392, 9.069, 9.121], [5.711, 5.339, 12.538], [6.207, 9.387, 13.143], [7.582, 7.294, 12.352], [2.26, 1.358, 7.386], [3.602, 4.779, 7.654], [3.718, 9.927, 8.879], [0.256, 2.713, 11.032], [2.317, 4.683, 5.463], [7.603, 2.072, 11.056], [3.34, 2.791, 11.254], [7.567, 8.204, 8.71], [1.594, 2.268, 6.237], [10.159, 4.002, 5.625], [4.715, 6.122, 5.734], [6.066, 3.047, 6.539], [5.882, 8.123, 10.621], [5.672, 0.499, 10.242], [0.318, 7.854, 8.145], [0.245, 6.421, 8.918], [1.376, 9.853, 11.013], [8.157, 9.908, 6.61], [1.586, 0.274, 13.966], [4.162, 3.597, 8.597], [9.849, 2.74, 12.384], [6.83, 8.726, 11.812], [7.372, 3.883, 6.015], [3.384, 2.216, 8.198], [7.768, 0.681, 8.752], [3.17, 9.232, 7.502], [5.41, 7.195, 6.744], [3.927, 3.853, 10.155], [7.05, 5.909, 10.198], [0.226, 0.055, 14.851], [5.585, 6.609, 8.258], [2.811, 0.039, 6.609], [3.325, 1.287, 10.739], [9.612, 7.793, 7.024], [8.996, 4.578, 7.9], [4.389, 8.449, 6.812], [5.712, 3.369, 8.111], [3.828, 9.132, 14.464], [4.241, 0.045, 24.108], [4.945, 5.299, 17.327], [5.713, 0.046, 22.724], [5.297, 8.722, 19.116], [2.948, 8.803, 24.481], [8.233, 7.045, 22.529], [7.909, 4.872, 15.738], [1.541, 8.712, 20.891], [1.6, 0.076, 20.162], [8.237, 3.546, 22.53], [4.245, 6.979, 19.757], [4.241, 3.546, 24.111], [6.825, 5.299, 23.015], [1.678, 7.803, 18.34], [1.549, 5.876, 13.965], [5.708, 7.047, 22.721], [0.142, 1.796, 24.532], [0.142, 8.797, 24.534], [6.208, 3.733, 16.455], [6.698, 7.168, 18.854], [9.248, 3.294, 14.974], [6.9, 8.866, 20.863], [6.972, 5.391, 20.849], [2.988, 0.047, 22.523], [5.389, 8.795, 24.536], [4.343, 3.877, 19.836], [9.493, 3.546, 24.112], [1.761, 3.062, 11.519], [1.575, 5.3, 23.009], [7.748, 2.352, 16.176], [1.539, 5.279, 20.92], [5.16, 3.977, 14.803], [1.578, 1.798, 23.008], [0.457, 7.049, 22.718], [10.028, 3.768, 16.929], [6.828, 1.796, 23.016], [2.421, 5.392, 18.602], [2.169, 2.384, 18.063], [8.951, 5.336, 17.432], [0.182, 2.002, 17.833], [5.713, 3.547, 22.724], [10.19, 0.69, 20.452], [1.577, 8.798, 23.007], [0.462, 0.048, 22.718], [0.14, 5.298, 24.534], [5.386, 5.297, 24.537], [1.338, 7.609, 13.094], [2.183, 3.666, 19.716], [9.491, 7.047, 24.111], [8.239, 0.04, 22.531], [7.09, 1.69, 20.829], [9.66, 7.041, 16.706], [0.973, 0.028, 18.23], [8.094, 7.186, 20.338], [2.986, 3.548, 22.527], [9.496, 0.044, 24.11], [8.199, 5.299, 24.485], [8.202, 1.798, 24.486], [2.257, 6.954, 20.166], [2.946, 5.302, 24.48], [0.198, 3.281, 19.412], [3.722, 10.103, 19.396], [6.826, 8.797, 23.014], [2.981, 7.056, 22.525], [0.46, 3.549, 22.719], [2.949, 1.799, 24.48], [4.238, 7.048, 24.109], [5.39, 1.796, 24.537], [5.595, 5.345, 19.284], [2.271, 1.846, 20.778], [8.199, 8.796, 24.487], [8.324, 0.072, 20.225], [10.421, 1.515, 15.648], [5.763, 10.357, 15.673], [9.48, 9.914, 14.099], [7.766, 2.713, 13.725], [2.284, 9.322, 12.706], [8.463, 7.99, 14.794], [4.937, 1.634, 19.762], [7.23, 0.612, 16.975], [6.261, 7.832, 15.153], [10.322, 8.72, 17.685], [5.568, 2.093, 17.523], [7.217, 4.38, 18.311], [9.275, 5.863, 19.382], [2.19, 6.403, 15.703], [8.629, 9.592, 16.772], [6.515, 10.315, 18.776], [3.285, 6.561, 17.25], [4.317, 8.387, 17.372], [9.212, 8.746, 19.496], [8.645, 3.514, 20.267], [3.089, 10.206, 16.55], [10.446, 4.76, 14.29]]}, "structure_after_r2SCAN": {"cell_angstrom": [10.5, 10.5, 30.0], "elements": "O Si Si Si O O O Si O O O Si Si O Si O Si Si Si O Si O O Si O O O Si Si O O O O O Si O O Si O O Si O O O O Si O O Si O O O O Si O Si O O O Si Si O O Si O O O O O O O O Hf O O Hf O O O O Hf O O Hf Hf O Hf O O O Hf O Hf O O O O O Hf O Hf O O O Hf O O Hf O O Hf Hf O O Hf O O O O Hf Hf O O O O Hf O Hf O O Hf O O O Hf O O O Hf O Hf O O Hf O O O O Zr Pr Pr Zr O Zr O O O O O O Zr O O Pr Pr O", "tags": "1110001111100100011011100101100111000101100000110010101100000111001000012121221112122112221111122121211122121111212222112211112222121122222211211111111111111111111111", "positions_angstrom": [[3.164, 5.152, 13.264], [4.581, 4.382, 13.312], [6.499, 7.226, 9.423], [1.159, 3.825, 6.252], [6.919, 7.622, 6.267], [6.469, 1.469, 6.489], [10.3, 4.003, 10.122], [8.185, 2.994, 12.202], [8.665, 1.365, 18.483], [7.772, 9.874, 11.157], [3.901, 9.444, 11.578], [8.874, 3.632, 6.577], [10.361, 4.846, 8.752], [4.279, 2.982, 12.521], [3.841, 4.795, 6.055], [1.033, 4.197, 7.838], [7.846, 0.888, 7.166], [7.244, 0.671, 10.283], [4.147, 10.45, 10.352], [4.77, 3.497, 5.656], [7.046, 5.783, 11.827], [10.298, 1.278, 10.377], [0.822, 9.567, 15.938], [8.081, 8.376, 7.151], [1.217, 0.791, 8.488], [8.119, 4.616, 12.019], [1.856, 8.238, 7.669], [5.389, 9.185, 14.612], [0.577, 10.459, 9.745], [8.982, 2.022, 6.87], [10.392, 9.069, 9.121], [5.668, 5.34, 12.534], [6.157, 9.432, 13.144], [7.524, 7.314, 12.388], [2.26, 1.358, 7.386], [3.602, 4.779, 7.654], [3.718, 9.927, 8.879], [0.226, 2.709, 11.026], [2.317, 4.683, 5.463], [7.573, 2.094, 11.014], [3.312, 2.784, 11.247], [7.567, 8.204, 8.71], [1.594, 2.268, 6.237], [10.159, 4.002, 5.625], [4.715, 6.122, 5.734], [6.066, 3.047, 6.539], [5.865, 8.143, 10.616], [5.656, 0.496, 10.232], [0.318, 7.854, 8.145], [0.245, 6.421, 8.918], [1.367, 9.871, 11.006], [8.157, 9.908, 6.61], [1.523, 0.362, 13.882], [4.162, 3.597, 8.597], [9.803, 2.749, 12.366], [6.788, 8.751, 11.825], [7.372, 3.883, 6.015], [3.384, 2.216, 8.198], [7.768, 0.681, 8.752], [3.17, 9.232, 7.502], [5.41, 7.195, 6.744], [3.902, 3.85, 10.152], [7.034, 5.935, 10.218], [0.189, 0.108, 14.788], [5.585, 6.609, 8.258], [2.811, 0.039, 6.609], [3.316, 1.283, 10.732], [9.612, 7.793, 7.024], [8.996, 4.578, 7.9], [4.389, 8.449, 6.812], [5.712, 3.369, 8.111], [3.756, 9.205, 14.462], [4.264, 0.02, 24.055], [4.89, 5.33, 17.298], [5.737, 0.021, 22.67], [5.243, 8.72, 19.017], [2.972, 8.778, 24.427], [8.257, 7.019, 22.475], [7.802, 4.903, 15.698], [1.551, 8.699, 20.837], [1.518, 0.079, 20.142], [8.26, 3.52, 22.476], [4.188, 6.994, 19.682], [4.265, 3.521, 24.057], [6.849, 5.273, 22.961], [1.616, 7.808, 18.254], [1.483, 5.887, 13.892], [5.732, 7.022, 22.667], [0.166, 1.77, 24.478], [0.165, 8.772, 24.48], [6.115, 3.747, 16.436], [6.659, 7.168, 18.807], [9.163, 3.336, 14.931], [6.922, 8.851, 20.824], [6.942, 5.376, 20.793], [3.011, 0.022, 22.469], [5.412, 8.769, 24.483], [4.298, 3.863, 19.747], [9.517, 3.52, 24.058], [1.731, 3.037, 11.516], [1.598, 5.275, 22.956], [7.662, 2.383, 16.143], [1.567, 5.242, 20.857], [5.062, 3.992, 14.79], [1.602, 1.772, 22.954], [0.481, 7.024, 22.665], [9.924, 3.802, 16.896], [6.852, 1.771, 22.963], [2.36, 5.399, 18.513], [2.122, 2.377, 17.907], [8.856, 5.374, 17.37], [0.127, 2.023, 17.753], [5.737, 3.522, 22.67], [10.129, 0.691, 20.442], [1.601, 8.773, 22.953], [0.486, 0.022, 22.664], [0.163, 5.272, 24.48], [5.41, 5.272, 24.483], [1.305, 7.643, 13.081], [2.15, 3.656, 19.592], [9.514, 7.021, 24.057], [8.263, 0.015, 22.477], [7.048, 1.68, 20.775], [9.562, 7.089, 16.649], [0.907, 0.058, 18.222], [8.072, 7.167, 20.278], [3.009, 3.523, 22.473], [9.519, 0.018, 24.056], [8.223, 5.273, 24.431], [8.226, 1.773, 24.432], [2.202, 6.938, 20.086], [2.969, 5.277, 24.426], [0.175, 3.244, 19.352], [3.678, 10.135, 19.269], [6.85, 8.771, 22.96], [3.005, 7.03, 22.471], [0.484, 3.523, 22.665], [2.973, 1.774, 24.426], [4.262, 7.023, 24.056], [5.413, 1.771, 24.483], [5.539, 5.353, 19.251], [2.293, 1.833, 20.67], [8.223, 8.77, 24.433], [8.28, 0.047, 20.193], [10.332, 1.564, 15.574], [5.668, 10.425, 15.676], [9.457, 9.922, 14.051], [7.696, 2.714, 13.685], [2.263, 9.358, 12.72], [8.388, 8.034, 14.786], [4.895, 1.612, 19.745], [7.184, 0.648, 16.956], [6.176, 7.896, 15.158], [10.292, 8.756, 17.614], [5.479, 2.09, 17.507], [7.147, 4.376, 18.28], [9.235, 5.821, 19.329], [2.123, 6.39, 15.632], [8.573, 9.631, 16.703], [6.473, 10.311, 18.749], [3.226, 6.582, 17.167], [4.266, 8.407, 17.305], [9.193, 8.733, 19.424], [8.566, 3.487, 20.164], [3.081, 10.339, 16.608], [10.35, 4.825, 14.264]]}, "notes_on_the_results": {"known_limit": "Where our DFT code holds a lanthanide's 4f shell in the core, it uses pslibrary's PAW files with an added f projector. That projector was set by agreement with VASP, so a repeat in VASP isn't wholly independent. "}, "run_times": ["melt and quench of 2 cells with the learned potential PET-MAD, 64 runs (166 atoms): 2,256 to 5,454 s each on 4 vCPUs (AMD EPYC, Intel Xeon).", "r²SCAN relaxation in our DFT code, 128 runs (166 atoms): 138 to 1,035 s each on 16 vCPUs (AMD EPYC, Intel Xeon).", "HSE06 single point in our DFT code, 4 runs (166 atoms): 427 to 1,024 s each on 16 vCPUs (AMD EPYC, Intel Xeon)."]}